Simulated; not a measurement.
{"series": "Zn through openings in monolayer h-BN", "what_changes": "the opening", "about": "These values are gathered from the members' own records, and the series may have further members that aren't given here. A pair of members is compared in the methods that have both. The methods disagree on it if two put it in opposite orders, each by more than any stated margin, and it's otherwise too close to tell if one is within that margin. Signs are counted likewise. A percentage is null where the mean size is within the margin. Agreement between methods doesn't show that they're right.", "quantities": [{"quantity": "the barrier for one neutral atom to pass through, from where it lands on the upper face (0 where it falls into the opening; a low one can hide a deep trap, as it leaves out the energy to get away), in eV", "methods_and_checks": ["Plane-wave PAW DFT in our DFT code, on a neutral, free-standing sheet. r²SCAN+rVV10 (in TaS₂ and NbS₂, rev-vdW-DF2) relaxed the minima and paths, which the learned potential PET-MAD-S 1.6 proposed, and the other functionals are single points at its structures. The barriers are unchecked, as we found no measured one for a metal's passage through a known opening. Against related measurements, mostly on supported sheets or bulk crystals, r²SCAN+rVV10 missed two of our marks. Taking a top under the free atom's energy plus 0.3 eV as passable, it gave 4 of 5 reported outcomes (3 of them inferred with DFT's help), but not the only one that was blocked, Au at bilayer silica. For K on graphene it gave a binding 46% (0.46 eV) stronger, and a height just over 7% lower, than those on graphite, against marks of 25% and 7%. It met our marks on 6 bond lengths in graphene's holes (1.2% off on average; 4 are EXAFS fits of N-doped carbon powders) and on adatoms' sites and magnetism (5 of 6 right, but not Co's site). The search can miss a lower path or minimum. A second one, with other random starts and twice the effort, moved 5 of 58 random cases' barriers by over 0.1 eV: one down by 0.4 eV (53%), and four up by 8 to 14%. Another learned potential led DFT to a barrier over 0.1 eV lower in 2 of 27 (by 4 to 5%), and to such a deeper minimum in 1 of 28 (by 7% of its binding). Cells about twice as large moved 10 barriers by 0.05 eV on average (1.5% of their mean, but 45% of the smallest), and their binding energies by up to 7%, though the cases that depend most on the k-mesh weren't among them. In 4 cases VASP, on the same structures, differed by up to 0.02 eV in the barrier (at most 8%) and up to 0.13 eV in the binding energy (29% of that one)."], "members": [{"member": "a 21.8° tilt boundary of pentagons and heptagons, with B–B bonds", "r²SCAN+rVV10": 4.84, "HSE06+rVV10": 5.14, "rev-vdW-DF2": 5.1, "RPBE": 5.02}, {"member": "a 21.8° tilt boundary of pentagons and heptagons, with N–N bonds", "r²SCAN+rVV10": 2.86, "HSE06+rVV10": 3.31, "rev-vdW-DF2": 3.36, "RPBE": 3.16}, {"member": "no defect", "r²SCAN+rVV10": 7.59, "HSE06+rVV10": 7.9, "rev-vdW-DF2": 7.97, "RPBE": 8.08}, {"member": "a single B vacancy", "note": "In r²SCAN+rVV10 the opening holds the atom 4.7 eV more tightly than the perfect sheet does, so getting away costs more than passing.", "r²SCAN+rVV10": 0.6, "HSE06+rVV10": 0.65, "rev-vdW-DF2": 0.73, "RPBE": 0.82}, {"member": "a single B vacancy whose 3 rim atoms are replaced by O", "r²SCAN+rVV10": 5.09, "HSE06+rVV10": 5.28, "rev-vdW-DF2": 5.25, "RPBE": 5.39}, {"member": "a single N vacancy", "r²SCAN+rVV10": 3.33, "HSE06+rVV10": 3.73, "rev-vdW-DF2": 3.6, "RPBE": 3.71}, {"member": "a divacancy", "note": "From above the atom relaxes as far as it does from below, so no barrier was found on the way in. What holds it back is the depth of its minimum. In r²SCAN+rVV10 the opening holds the atom 5.5 eV more tightly than the perfect sheet does, so getting away costs more than passing.", "r²SCAN+rVV10": 0.0}, {"member": "a four-atom hole (one B and its three neighbours)", "r²SCAN+rVV10": 1.85, "HSE06+rVV10": 2.06, "rev-vdW-DF2": 2.29, "RPBE": 2.49}, {"member": "a four-atom hole (one N and its three neighbours)", "note": "From above the atom relaxes as far as it does from below, so no barrier was found on the way in. What holds it back is the depth of its minimum. In r²SCAN+rVV10 the opening holds the atom 4.2 eV more tightly than the perfect sheet does, so getting away costs more than passing.", "r²SCAN+rVV10": 0.0}, {"member": "a four-atom hole (one N and its three neighbours) whose 6 rim atoms are replaced by O", "r²SCAN+rVV10": 1.29, "HSE06+rVV10": 1.35, "rev-vdW-DF2": 1.44, "RPBE": 1.86}, {"member": "a four-atom hole (one N and its three neighbours) whose 6 rim atoms each carry one H", "r²SCAN+rVV10": 1.57, "HSE06+rVV10": 1.73, "rev-vdW-DF2": 1.67, "RPBE": 1.88}, {"member": "a six-atom hole (one ring)", "note": "From above the atom relaxes as far as it does from below, so no barrier was found on the way in. What holds it back is the depth of its minimum. In r²SCAN+rVV10 the opening holds the atom 2.3 eV more tightly than the perfect sheet does, so getting away costs more than passing.", "r²SCAN+rVV10": 0.0}, {"member": "a six-atom hole (one ring) whose 6 rim atoms each carry one H", "r²SCAN+rVV10": 1.47, "HSE06+rVV10": 1.67, "rev-vdW-DF2": 1.5, "RPBE": 1.55}], "agreement": {"margin": 0.1, "all methods": {"on_each_member's_sign": {"agree": 10, "disagree": 0}, "on_each_pair's_order": {"agree": 42, "disagree": 1, "too_close_to_tell": 2}}, "HSE06+rVV10 against r²SCAN+rVV10": {"on_each_member's_sign": {"agree": 10, "disagree": 0}, "on_each_pair's_order": {"agree": 44, "disagree": 0, "too_close_to_tell": 1}, "mean_difference": 0.233, "mean_absolute_difference_as_percent_of_the_mean_size": 7.6, "mean_absolute_difference_in_changes_between_members_as_percent_of_their_mean_size": 6.3}, "rev-vdW-DF2 against r²SCAN+rVV10": {"on_each_member's_sign": {"agree": 10, "disagree": 0}, "on_each_pair's_order": {"agree": 43, "disagree": 0, "too_close_to_tell": 2}, "mean_difference": 0.242, "mean_absolute_difference_as_percent_of_the_mean_size": 7.9, "mean_absolute_difference_in_changes_between_members_as_percent_of_their_mean_size": 7.4}, "RPBE against r²SCAN+rVV10": {"on_each_member's_sign": {"agree": 10, "disagree": 0}, "on_each_pair's_order": {"agree": 42, "disagree": 1, "too_close_to_tell": 2}, "mean_difference": 0.347, "mean_absolute_difference_as_percent_of_the_mean_size": 11.4, "mean_absolute_difference_in_changes_between_members_as_percent_of_their_mean_size": 8.3}}}, {"quantity": "the atom's binding energy in the deepest minimum that was found at the opening with the sheet's atoms in their places, from the free atom (positive where it binds), in eV", "methods_and_checks": ["Plane-wave PAW DFT in our DFT code, on a neutral, free-standing sheet. r²SCAN+rVV10 (in TaS₂ and NbS₂, rev-vdW-DF2) relaxed the minima and paths, which the learned potential PET-MAD-S 1.6 proposed, and the other functionals are single points at its structures. The barriers are unchecked, as we found no measured one for a metal's passage through a known opening. Against related measurements, mostly on supported sheets or bulk crystals, r²SCAN+rVV10 missed two of our marks. Taking a top under the free atom's energy plus 0.3 eV as passable, it gave 4 of 5 reported outcomes (3 of them inferred with DFT's help), but not the only one that was blocked, Au at bilayer silica. For K on graphene it gave a binding 46% (0.46 eV) stronger, and a height just over 7% lower, than those on graphite, against marks of 25% and 7%. It met our marks on 6 bond lengths in graphene's holes (1.2% off on average; 4 are EXAFS fits of N-doped carbon powders) and on adatoms' sites and magnetism (5 of 6 right, but not Co's site). The search can miss a lower path or minimum. A second one, with other random starts and twice the effort, moved 5 of 58 random cases' barriers by over 0.1 eV: one down by 0.4 eV (53%), and four up by 8 to 14%. Another learned potential led DFT to a barrier over 0.1 eV lower in 2 of 27 (by 4 to 5%), and to such a deeper minimum in 1 of 28 (by 7% of its binding). Cells about twice as large moved 10 barriers by 0.05 eV on average (1.5% of their mean, but 45% of the smallest), and their binding energies by up to 7%, though the cases that depend most on the k-mesh weren't among them. In 4 cases VASP, on the same structures, differed by up to 0.02 eV in the barrier (at most 8%) and up to 0.13 eV in the binding energy (29% of that one)."], "members": [{"member": "a 21.8° tilt boundary of pentagons and heptagons, with B–B bonds", "r²SCAN+rVV10": 0.22, "HSE06+rVV10": 0.18, "rev-vdW-DF2": 0.15, "RPBE": -0.1}, {"member": "a 21.8° tilt boundary of pentagons and heptagons, with N–N bonds", "r²SCAN+rVV10": 0.19, "HSE06+rVV10": 0.18, "rev-vdW-DF2": 0.16, "RPBE": -0.12}, {"member": "no defect", "r²SCAN+rVV10": 0.14, "HSE06+rVV10": 0.14, "rev-vdW-DF2": 0.12, "RPBE": -0.1}, {"member": "a single B vacancy", "r²SCAN+rVV10": 4.88, "HSE06+rVV10": 4.79, "rev-vdW-DF2": 4.54, "RPBE": 4.01}, {"member": "a single B vacancy whose 3 rim atoms are replaced by O", "r²SCAN+rVV10": 0.17, "HSE06+rVV10": 0.15, "rev-vdW-DF2": 0.12, "RPBE": -0.15}, {"member": "a single N vacancy", "r²SCAN+rVV10": 0.52, "HSE06+rVV10": 0.49, "rev-vdW-DF2": 0.31, "RPBE": 0.03}, {"member": "a divacancy", "r²SCAN+rVV10": 5.67, "HSE06+rVV10": 5.58, "rev-vdW-DF2": 4.88, "RPBE": 4.16}, {"member": "a four-atom hole (one B and its three neighbours)", "r²SCAN+rVV10": 0.21, "HSE06+rVV10": 0.19, "rev-vdW-DF2": 0.12, "RPBE": -0.16}, {"member": "a four-atom hole (one N and its three neighbours)", "r²SCAN+rVV10": 4.31, "HSE06+rVV10": 3.99, "rev-vdW-DF2": 2.63, "RPBE": 2.04}, {"member": "a four-atom hole (one N and its three neighbours) whose 6 rim atoms are replaced by O", "r²SCAN+rVV10": 0.2, "HSE06+rVV10": 0.18, "rev-vdW-DF2": 0.14, "RPBE": -0.13}, {"member": "a four-atom hole (one N and its three neighbours) whose 6 rim atoms each carry one H", "r²SCAN+rVV10": 0.19, "HSE06+rVV10": 0.18, "rev-vdW-DF2": 0.16, "RPBE": -0.1}, {"member": "a six-atom hole (one ring)", "r²SCAN+rVV10": 2.47, "HSE06+rVV10": 2.44, "rev-vdW-DF2": 2.08, "RPBE": 1.66}, {"member": "a six-atom hole (one ring) whose 6 rim atoms each carry one H", "r²SCAN+rVV10": 0.16, "HSE06+rVV10": 0.15, "rev-vdW-DF2": 0.11, "RPBE": -0.12}], "agreement": {"margin": 0.1, "all methods": {"on_each_member's_sign": {"agree": 4, "disagree": 5, "too_close_to_tell": 4}, "on_each_pair's_order": {"agree": 50, "disagree": 0, "too_close_to_tell": 28}}, "HSE06+rVV10 against r²SCAN+rVV10": {"on_each_member's_sign": {"agree": 13, "disagree": 0}, "on_each_pair's_order": {"agree": 50, "disagree": 0, "too_close_to_tell": 28}, "mean_difference": -0.0531, "mean_absolute_difference_as_percent_of_the_mean_size": 3.6, "mean_absolute_difference_in_changes_between_members_as_percent_of_their_mean_size": 3.4}, "rev-vdW-DF2 against r²SCAN+rVV10": {"on_each_member's_sign": {"agree": 13, "disagree": 0}, "on_each_pair's_order": {"agree": 50, "disagree": 0, "too_close_to_tell": 28}, "mean_difference": -0.293, "mean_absolute_difference_as_percent_of_the_mean_size": 19.7, "mean_absolute_difference_in_changes_between_members_as_percent_of_their_mean_size": 20.3}, "RPBE against r²SCAN+rVV10": {"on_each_member's_sign": {"agree": 4, "disagree": 5, "too_close_to_tell": 4}, "on_each_pair's_order": {"agree": 50, "disagree": 0, "too_close_to_tell": 28}, "mean_difference": -0.647, "mean_absolute_difference_as_percent_of_the_mean_size": 43.5, "mean_absolute_difference_in_changes_between_members_as_percent_of_their_mean_size": 27.9}}}]}